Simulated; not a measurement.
{"formula": "Ge2TeSe", "space_group": "R3m", "property": "point defect", "of": {"defect": "interstitial Se"}, "method": {"name": "r²SCAN+rVV10 supercell at one k-point, searched from several starting structures in PBEsol, corrected for its size, and set against HSE06's band edges", "program": "VASP 6.6.1, with our DFT code for the band edges and the permittivity, and pydefect 0.10.1 for the correction", "known_error": "This sort of defect wasn't checked systematically, but donors' levels deeper than 0.1 eV were 0.4 eV from measured ones on average, and anion vacancies' 0.6 eV; formation energies were 0.5 eV off for Schottky and Frenkel pairs, nearly all in halides, and a like calculation of neutral oxygen vacancies was 0.8 eV off."}, "notes": ["Charges from 0 to −2 were calculated, in a supercell of 48 atoms whose images lie 11.4 Å apart. There, at one mean-value k-point, away from Γ, VASP relaxed nine defect structures with PBEsol, and then, with r²SCAN+rVV10, the best at each charge that the defect held. A relaxation stops, often at its first step in the second functional, once it is predicted to gain under 4 meV more in the first or 8 meV in the second, and that gain is counted. One that runs out of steps may have up to 50 meV left. The size correction (after Kumagai and Oba) uses a static permittivity of 16 to 26 by axis.", "Only its likeliest places were calculated, so a lower one may have been missed. Only the nearest neighbours are listed, so longer bonds may be left out.", "The remaining notes are on the crystal's structure and ground state.", "With spin–orbit coupling a gap in r²SCAN+rVV10 is usually too narrow, so it needn't be nearer the real one than the gap without."], "caution": "Some of these results are doubtful; see the notes after them.", "values": {"host_band_gap_eV": 0.45, "stable_charges": [0, -1, -2], "further_charges_may_be_stable": true, "transition_levels": [{"charges": "0/-1", "above_valence_band_eV": 0.01, "below_conduction_band_eV": 0.44, "kind": "shallow acceptor"}, {"charges": "-1/-2", "above_valence_band_eV": 0.04, "below_conduction_band_eV": 0.41, "kind": "shallow acceptor"}], "formation_energy_with_fermi_level_at_valence_band_top_eV": {"0": 1.02, "-1": 1.03, "-2": 1.07}, "formation_energy_with_fermi_level_in_mid_gap_eV": 0.62, "growth_for_these_energies": {"favours_the_defect": "most", "chemical_potentials_from_elements_at_0_K_eV": {"Se": -0.42}, "in_equilibrium_with": ["the phases into which the crystal would decompose, in its place", "solid GeSe from Alexandria", "solid GeSe₂ from the Materials Project"]}, "opposite_growth": {"chemical_potentials_from_elements_at_0_K_eV": {"Se": -0.48}, "in_equilibrium_with": ["the phases into which the crystal would decompose, in its place", "elemental Ge", "solid GeSe from Alexandria"], "adds_to_formation_energy_eV": 0.07}}, "structure": {"cell": {"a": 3.941, "c": 23.933}, "sites": [["Ge", "3a", 0, 0, 0], ["Ge", "3a", 0, 0, 0.17], ["Te", "3a", 0, 0, 0.5681], ["Se", "3a", 0, 0, 0.3864]], "relaxed_in": "r²SCAN+rVV10", "starting_structure": "a calculated one from the Alexandria database"}, "ground_state": {"method": "r²SCAN+rVV10", "program": "our DFT code", "energy_above_hull_meV_per_atom": 85, "magnetic_order": "none"}, "notes_on_the_results": {"notes": ["Aligned by the mean electrostatic potential, HSE06's valence-band top lies 0.04 eV below r²SCAN+rVV10's, and its conduction-band bottom 0.15 eV above r²SCAN+rVV10's, whose gap is 0.26 eV with the supercell's settings. These values leave out spin–orbit coupling, which narrows the ground state's gap by 0.14 eV. Unless it is said below, a deep level stays put while those edges move, so its depth changes by that edge's shift.", "The level (0/−1) is shallow: no deeper state of its hole was found by a search that began in PBEsol, and a hydrogen-like model with a calculated band mass of 0.4 free-electron masses binds it by roughly 0.011 eV. The level (−1/−2) is shallow: no deeper state of its hole was found by a search that began in PBEsol, and a hydrogen-like model with a calculated band mass of 0.4 free-electron masses binds it by roughly 0.044 eV.", "At a charge of −2, it has 2 Ge at 2.38 to 2.48 Å, and one Ge atom has moved 1.4 Å away from it.", "At a charge of 0 it or the atoms near it can rearrange, but the best such structure that was found misses being stable by 0.44 eV where it comes nearest: it has 1 Se at 2.37 Å and 2 Ge at 2.58 to 2.79 Å, and one Se atom has moved 1.5 Å away from it.", "These energies put the crystal 85 meV per atom above its competing phases of other formulas, so it is taken as level with them, which narrows the chemical potentials' range or fixes them. From its element at 0 K, whatever else that would form, it costs 0.42 eV less.", "No run was made at a positive charge, since the search stops where PBEsol shows no level of the defect's own for more holes, so such a state isn't ruled out.", "No growth is in equilibrium with so unstable a crystal. Its own atoms' chemical potentials are on average 0.09 eV higher than those that are used, and one element's may be many times that, which would shift the formation energies, but not the levels.", "The remaining notes are on the crystal's structure and ground state.", "Another structure of this formula, one from the Materials Project in space group R-3m, whose strongest bonds, judged by their lengths, form a three-dimensional network, lies 11 meV per atom below the crystal.", "In r²SCAN+rVV10, a gap as narrow as this crystal's is often half the real one, or less."]}, "run_times": {"this_property": ["Our DFT code, r²SCAN single point, 2 runs (4 atoms): 5 s (100 k-points) and 7 s (432 k-points) on 4 vCPUs (AMD EPYC).", "Our DFT code, r²SCAN single point with band energies, 6 runs (4 atoms, 256 k-points): from 6 s (bands at 23 k-points) to 10 s (bands at 152 k-points) on 4 vCPUs (AMD EPYC), summing to 45 s.", "Our DFT code, HSE06 single point with band energies (4 atoms, 196 k-points, bands at 6 k-points): 80 s on 16 vCPUs (AMD EPYC).", "Our DFT code, r²SCAN DFPT Γ-point phonons, permittivity and Born charges with their ground state (4 atoms, 256 k-points, 864-point k-mesh for the density and further k-points of its own for the field's response): 37 s on 16 vCPUs (AMD EPYC).", "pydefect, finite-size charge corrections, 6 runs: 2 to 3 s each on 4 vCPUs (AMD EPYC), summing to 17 s.", "Its runs, timed or not, include those on the perfect crystal, and any on an element, but not those behind its hull of competing phases."]}}